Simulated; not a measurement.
{"formula": "La2Al2Se", "space_group": "R-3m", "property": "relaxed structure and formation energy", "method": {"name": "r²SCAN+rVV10", "program": "dft"}, "notes": ["A learned potential took the relaxation's first steps, and DFT finished it. No distortion of lower symmetry was looked for, except any that an order of spins or orbitals brings, so the crystal may be unstable against one.", "The hull is built from a list of measured and predicted phases of these elements, in the same method. Most of those were relaxed by a learned potential and then loosely by DFT, which in a few left the potential's cell as it was.", "The states at the Fermi level are averaged over about 0.1 eV.", "The formation energy is relative to double hcp La, fcc Al and trigonal Se.", "Our list of phases has no other structure of this formula, so none was compared."], "values": {"formation_energy_eV_per_atom": -1.238, "energy_above_hull_meV_per_atom": 0, "cohesive_energy_eV_per_atom": 4.97, "band_gap_eV": 0.0, "states_at_fermi_level_per_eV_per_atom": 0.45, "unenhanced_sommerfeld_coefficient_mJ_per_K2_per_mol_of_atoms": 1.06, "density_g_per_cm3": 5.11, "volume_Å3_per_atom": 26.7, "magnetic_order": "none", "dimensions_of_bonding": 3, "is_polar": false, "nearest_neighbours_Å": {"Al–Al": 2.54, "La–Se": 3.1}, "neighbours": {"La": "3 Se at 3.10 Å and 6 Al (3 at 3.27 and 3 at 3.47 Å)", "Al": "3 Al at 2.54 Å and 6 La (3 at 3.27 and 3 at 3.47 Å)", "Se": "6 La at 3.10 Å [SeLa₆ octahedron]"}, "lowest_mixture_of_other_formulas": [{"formula": "LaAl2", "space_group": "Fd-3m", "share_of_atoms": 0.6, "formation_energy_eV_per_atom": -0.546, "structure_is_from": "the Materials Project"}, {"formula": "LaSe", "space_group": "Fm-3m", "share_of_atoms": 0.4, "formation_energy_eV_per_atom": -2.274, "structure_is_from": "the Materials Project"}], "energy_above_that_mixture_meV_per_atom": 0}, "structure": {"cell": {"a": 4.376, "c": 24.149}, "sites": [["La", "6c", 0, 0, 0.4075], ["Al", "6c", 0, 0, 0.1729], ["Se", "3a", 0, 0, 0]], "relaxed_in": "r²SCAN+rVV10", "before_relaxation": {"source": "a guess, made by putting other elements into another crystal's structure, and relaxing or resizing it with learned potentials", "space_group": "R-3m", "cell": {"a": 4.391, "c": 24.458}, "sites": [["La", "6c", 0, 0, 0.4087], ["Al", "6c", 0, 0, 0.1742], ["Se", "3a", 0, 0, 0]]}}, "notes_on_the_results": {"notes": ["Through its 3 Se, La shares edges with 3 La, and corners with 9 La (La–Se–La 90 to 180°). That count leaves out Al.", "The relaxed crystal is itself among the listed phases, one built by analogy with a form of La₂Ga₂Se.", "No lower state came from starting with parallel spins."], "on_the_method": {"known_error": "On compounds with a large volume per atom in our tests, it missed measured formation enthalpies by 0.06 eV per atom and volumes by 1.7% on average. Its competing phases and elements may have used any of our builds. Put on one zero, their energies agreed within 0.13 meV per atom in nine of ten, but about one magnetic run in fifty ended in another state."}}, "run_times": {"relaxation_and_ground_state": ["The learned potential PET-MAD, first guess at the structure, which DFT may not use (5 atoms): 18 s on 4 vCPUs (AMD EPYC).", "r²SCAN+rVV10 single point, 5 runs (5 atoms): from 7 s (256 k-points, light settings) to 10 s (722 k-points) on 4 vCPUs (AMD EPYC), summing to 44 s.", "r²SCAN+rVV10 relaxation (5 atoms, 338 k-points, 5 steps): 13 s on 4 vCPUs (AMD EPYC).", "r²SCAN+rVV10 single point with band energies (5 atoms, 392 k-points, bands at 180 k-points): 12 s on 4 vCPUs (AMD EPYC).", "Together these used 5.8 vCPU-minutes."]}}